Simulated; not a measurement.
{"series": "The coherent twin boundary on (1 1 1) in zinc-blende SiC, by biaxial strain", "what_changes": "the biaxial strain", "about": "These values are gathered from the members' own records, and the series may have further members that aren't given here. A pair of members is compared in the methods that have both. The methods disagree on it if two put it in opposite orders, each by more than any stated margin, and it's otherwise too close to tell if one is within that margin. Signs are counted likewise. A percentage is null where the mean size is within the margin. Agreement between methods doesn't show that they're right.", "quantities": [{"quantity": "the fault's energy, in mJ/m²", "methods_and_checks": [{"for": ["−2% of biaxial strain", "+2% of biaxial strain"], "about": "r²SCAN relaxed a member in the DFT code, with plane waves and PAW, and any other functional is a single point on that structure, scaled to its own volume but for HSE06 and TASK. The strain lies in the fault's plane, and the crystal is free along the normal. Against measured intrinsic, I2 and single Shockley faults in 20 semiconductors, the median error was 10% (6 mJ/m²) in r²SCAN, 11% in HSE06, 18% in PBEsol and 29% in LDA. r²SCAN missed by a factor of 1.7 to 4.6 in ZnO, where it was low, and in GaN, InN, BeO, ZnS and ZnSe, where it was high. Other stackings' energies weren't checked. The effect of strain or of carriers hasn't been checked against measurements."}, {"for": ["none"], "about": "r²SCAN relaxed a member in the DFT code, with plane waves and PAW, and any other functional is a single point on that structure, scaled to its own volume but for HSE06 and TASK. Against measured intrinsic, I2 and single Shockley faults in 20 semiconductors, the median error was 10% (6 mJ/m²) in r²SCAN, 11% in HSE06, 18% in PBEsol and 29% in LDA. r²SCAN missed by a factor of 1.7 to 4.6 in ZnO, where it was low, and in GaN, InN, BeO, ZnS and ZnSe, where it was high. Other stackings' energies weren't checked."}], "members": [{"member": "−2% of biaxial strain", "r2SCAN": -13.7, "HSE06": -16.8, "PBEsol": -25.6, "LDA": -24.8}, {"member": "none", "r2SCAN": -2.2, "HSE06": -6.4, "PBEsol": -14.0, "LDA": -13.2}, {"member": "+2% of biaxial strain", "r2SCAN": 10.3, "HSE06": 4.7, "PBEsol": -2.0, "LDA": -1.1}], "agreement": {"margin": 2.0, "all methods": {"on_each_member's_sign": {"agree": 2, "disagree": 0, "too_close_to_tell": 1}, "on_each_pair's_order": {"agree": 3, "disagree": 0}}, "HSE06 against r2SCAN": {"on_each_member's_sign": {"agree": 3, "disagree": 0}, "on_each_pair's_order": {"agree": 3, "disagree": 0}, "mean_difference": -4.3, "mean_absolute_difference_as_percent_of_the_mean_size": 49.2, "mean_absolute_difference_in_changes_between_members_as_percent_of_their_mean_size": 10.4}, "PBEsol against r2SCAN": {"on_each_member's_sign": {"agree": 2, "disagree": 0, "too_close_to_tell": 1}, "on_each_pair's_order": {"agree": 3, "disagree": 0}, "mean_difference": -12.0, "mean_absolute_difference_as_percent_of_the_mean_size": 137.4, "mean_absolute_difference_in_changes_between_members_as_percent_of_their_mean_size": 2.1}, "LDA against r2SCAN": {"on_each_member's_sign": {"agree": 2, "disagree": 0, "too_close_to_tell": 1}, "on_each_pair's_order": {"agree": 3, "disagree": 0}, "mean_difference": -11.2, "mean_absolute_difference_as_percent_of_the_mean_size": 127.9, "mean_absolute_difference_in_changes_between_members_as_percent_of_their_mean_size": 1.7}}}, {"quantity": "the narrowing of the gap in the repeated cell, in eV", "methods_and_checks": [{"for": ["−2% of biaxial strain", "+2% of biaxial strain"], "about": "Repeating the fault confines an edge that it doesn't bind, which lessens a narrowing or makes it negative. A lone fault has no such part. r²SCAN relaxed a member in the DFT code, with plane waves and PAW, and any other functional is a single point on that structure, scaled to its own volume but for HSE06 and TASK. Against 12 measured falls of an exciton's energy at stacking faults, HSE06's narrowing had a median error of 23% (0.03 eV). It was within 15% for six of seven faults in 4H-SiC and 78% too large for the (4,1) fault, and 31 to 52% too small in GaN, ZnO and GaAs. Other boundaries' levels weren't checked. Cells half as long again moved five narrowings by 0.02 eV (14%) on average, and more than doubled 3C-SiC's, which is polar. The effect of strain or of carriers hasn't been checked against measurements."}, {"for": ["none"], "about": "Repeating the fault confines an edge that it doesn't bind, which lessens a narrowing or makes it negative. A lone fault has no such part. r²SCAN relaxed a member in the DFT code, with plane waves and PAW, and any other functional is a single point on that structure, scaled to its own volume but for HSE06 and TASK. Against 12 measured falls of an exciton's energy at stacking faults, HSE06's narrowing had a median error of 23% (0.03 eV). It was within 15% for six of seven faults in 4H-SiC and 78% too large for the (4,1) fault, and 31 to 52% too small in GaN, ZnO and GaAs. Other boundaries' levels weren't checked. Cells half as long again moved five narrowings by 0.02 eV (14%) on average, and more than doubled 3C-SiC's, which is polar."}], "members": [{"member": "−2% of biaxial strain", "HSE06": -0.057, "r2SCAN": -0.057, "TASK": -0.058}, {"member": "none", "HSE06": -0.05, "r2SCAN": -0.05, "TASK": -0.051}, {"member": "+2% of biaxial strain", "HSE06": -0.061, "r2SCAN": -0.06, "TASK": -0.063}], "agreement": {"margin": 0.01, "all methods": {"on_each_member's_sign": {"agree": 3, "disagree": 0}, "on_each_pair's_order": {"agree": 0, "disagree": 0, "too_close_to_tell": 3}}, "r2SCAN against HSE06": {"on_each_member's_sign": {"agree": 3, "disagree": 0}, "on_each_pair's_order": {"agree": 0, "disagree": 0, "too_close_to_tell": 3}, "mean_difference": 0.000333, "mean_absolute_difference_as_percent_of_the_mean_size": 0.6, "mean_absolute_difference_in_changes_between_members_as_percent_of_their_mean_size": null}, "TASK against HSE06": {"on_each_member's_sign": {"agree": 3, "disagree": 0}, "on_each_pair's_order": {"agree": 1, "disagree": 0, "too_close_to_tell": 2}, "mean_difference": -0.00133, "mean_absolute_difference_as_percent_of_the_mean_size": 2.4, "mean_absolute_difference_in_changes_between_members_as_percent_of_their_mean_size": null}}}]}